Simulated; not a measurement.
{"formula": "Ra2Cu3O4Br2", "space_group": "I4/mmm", "property": "magnetic ground state among collinear orders", "method": {"name": "r²SCAN+U (U = 3 eV on Cu)", "program": "dft", "known_error": "It can choose the wrong order, or give one to a crystal that really has none, and on three antiferromagnets of divalent Cu in our tests, r²SCAN with a U made the strongest coupling 1.3 to 1.9 times the measured one."}, "notes": ["The moments are spins alone, and a site's is that within a sphere whose radius is about 0.4 of its atom's shortest bond.", "A label such as Cu1 counts that element's sites, in the structure's order.", "The values with spin–orbit coupling rest on a further run, with no atom moved and the spins started along c. All the others leave it out.", "Nearly all the compounds of Ra from which the hull is built are copies of like elements' compounds, so a missing competing phase is likelier than usual.", "In our tests on ten oxides and oxychlorides of divalent Cu, the gap in r²SCAN with a U missed measured ones by 0.4 eV on average, and was from 1.0 too narrow to 0.4 too wide."], "caution": "Some of these results are doubtful; see the notes after them.", "values": {"magnetic_order": "ferrimagnetic", "kind_of_order_is_decided_in_this_method": false, "net_moment_μB_per_formula_unit": 1.0, "magnetisation_T": 0.048, "site_moments_μB": {"Cu1": 0.68, "Cu2": [0.59, -0.59], "O": 0.08}, "with_spin_orbit": {"sizes_of_spin_moments_μB": {"Cu": 0.62}, "net_spin_moment_μB_per_formula_unit": 1.0}, "without_it_on_the_same_k_points": {"sizes_of_spin_moments_μB": {"Cu": 0.62}, "net_spin_moment_μB_per_formula_unit": 1.0}, "list_of_orders": [{"order": "the ground state's order (spins opposed in half of the Cu1–Cu2 pairs at 2.78 Å, all of the Cu2–Cu2 pairs at 3.93 Å and all at 7.90 Å)", "energy_meV_per_magnetic_atom": -121}, {"order": "spins opposed in 3/4 of the Cu1–Cu2 pairs at 2.78 Å, half of the Cu2–Cu2 pairs at 3.93 Å and half at 7.90 Å", "energy_meV_per_magnetic_atom": -73}, {"order": "spins opposed in half of the Cu1–Cu2 pairs at 2.78 Å, half of the Cu2–Cu2 pairs at 3.93 Å and all at 7.90 Å", "energy_meV_per_magnetic_atom": -63}, {"order": "parallel spins (0.2 to 0.6 μB on Cu)", "energy_meV_per_magnetic_atom": 0}]}, "structure": {"cell": {"a": 5.553, "c": 15.761}, "sites": [["Ra", "4e", 0, 0, 0.3708], ["Cu", "2a", 0, 0, 0], ["Cu", "4c", 0, 0.5, 0], ["O", "8h", 0.2464, 0.2464, 0], ["Br", "4d", 0, 0.5, 0.25]], "relaxed_in": "r²SCAN+U (U = 3 eV on Cu)", "starting_structure": "a guess, made by putting other elements into another crystal's structure, with its cell estimated from like compounds, by learned potentials and a fit to DFT's volumes"}, "ground_state": {"method": "r²SCAN+U", "program": "dft", "energy_above_hull_meV_per_atom": 0}, "notes_on_the_results": {"notes": ["By their coarse meshes of k-points, the list's energies can be several meV off.", "The magnetic order is undecided, since most of the net moment is that of Cu spins, alone or in chains or layers, on which the other spins' couplings largely cancel, and no order was obtained that differs only in that these alternate. The values are for the one that ends lowest. Spins are opposed in half of the Cu1–Cu2 pairs at 2.78 Å and in all of the Cu2–Cu2 pairs at 3.93 Å. The pairs that O bridges at over 140° are Cu–O–Cu at 3.93 Å (178°), all opposed.", "This is the lowest state found from ten collinear starts. The list's distances and energies, per Cu, are from rougher runs with fewer k-points, on the structure relaxed from parallel spins. With the two compared states relaxed and with the full k-points, this state lies 124 meV per Cu below parallel spins. The list leaves out further states, from −63 up. In the list, the state at 0 is a metal.", "The electrons with a U may settle in several states, and this is the lowest that a search found in this cell."]}}